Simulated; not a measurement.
{"formula": "BaCa3Pt", "space_group": "Pm-3m", "property": "Bader charges", "method": {"name": "r²SCAN, with Bader's analysis of the density", "program": "our DFT code", "known_error": "In our tests on over 100 crystals, our DFT code's and VASP's mean charges of an element differed by 0.01 e in the median, and by about 0.3 e at most, in perchlorates, where our DFT code's match a calculation with all the electrons."}, "notes": ["A Bader charge is not an oxidation state: in a salt it's usually smaller, and in an alloy it also counts how the atoms share the space.", "Our own script averages the atoms' charges, and gives any maximum of the density on a bond between two like atoms of a non-metal or metalloid to those atoms.", "Electrons between the atoms, as in an electride, count as an atom's unless the density has a maximum there.", "The values leave out spin–orbit coupling.", "The remaining notes are on the crystal's structure and ground state.", "r²SCAN can give a metal moments that are too large, or that the real one lacks, and can choose the wrong order."], "structure": {"cell": {"a": 5.76}, "sites": [["Ba", "1a", 0, 0, 0], ["Ca", "3c", 0, 0.5, 0.5], ["Pt", "1b", 0.5, 0.5, 0.5]], "relaxed_in": "r²SCAN", "starting_structure": "a calculated one from the Alexandria database"}, "values": {"mean_charges_e": {"Ba": 0.62, "Ca": 1.07, "Pt": -3.79}, "mean_basin_volumes_Å3": {"Ba": 45.7, "Ca": 22.8, "Pt": 76.3}, "electrons_outside_the_atoms_per_formula_unit": 0.03}, "ground_state": {"method": "r²SCAN", "program": "our DFT code", "energy_above_hull_meV_per_atom": 32, "magnetic_order": "ferromagnetic"}, "notes_on_the_results": {"notes": ["The density has maxima away from the nuclei, whose 0.03 electrons per formula unit belong to no atom."]}, "run_times": {"this_property": ["Our DFT code, r²SCAN single point with Bader charges (5 atoms, 500 k-points, spin-polarised): 34 s on 4 vCPUs (Intel Xeon)."]}}